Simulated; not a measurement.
{"material": "amorphous SiO₂/largely crystalline HfO₂ with an oxide layer of 75% Sr and 25% Sc", "family": "dipole layers between amorphous silica and largely crystalline hafnia", "design": {"dopant": "Sc", "codopant": "Sr", "share": 75}, "added_cations_1e14_per_cm2": {"Sc": 1.81, "Sr": 5.44}, "method": "Learned potentials made this structure. NEP89 quenched the two films, and PET-MAD relaxed them, and then, with every mass set to 25 u, melted the middle of the stack at 5000 K, held it at 3200 K for 4.5 ps, cooled it to 1400 K in 9 ps and then to 100 K, and relaxed it. r²SCAN at 500 eV (PAW, Γ point, dipole correction) then relaxed it for up to 12 steps, towards 0.12 eV/Å. Atoms tagged 0 stayed where the potentials put them, and those tagged 2 moved as one body. The undoped stacks' and crystalline oxides' values were calculated beforehand in the DFT code, with the same PAW files. A threshold shift is the vacuum step of a blank, which is the same stack with a layer of HfO₂, less this stack's.", "check_against_measurements": "This method missed its check: for six elements, differences between mean shifts were 0.32 V off, where 0.25 was allowed and predicting no change gives 0.44. That supports a large change's direction, and not its size. The other quantities are unchecked. Measured with Sc alone, in other stacks: −0.05 V for a whole film of its oxide, with fixed charge taken out (Adachi et al., ECS Transactions 11(4), 157, 2007). Measured with Sr alone, in other stacks: the most negative of five caps of unknown dose (Kirsch et al., Applied Physics Letters, 2008), whose shifts were 0.25 to 0.6 V in size (Sivasubramani et al., VLSI Symposium 2007).", "limits": "There is no silicon channel, gate metal or fixed charge, and the layer was put at the interface by hand. The potentials have no explicit long-range electrostatics. PET-MAD's energies favour large dipoles more than r²SCAN's do, so it probably exaggerates differences between layers. The slab's free faces can set its gap. The melt's height is fixed by an assumed volume for each oxide, which the added thickness mostly repeats.", "note": "This is one small glass. Its step scatters from glass to glass by 0.6 to 1.2 V, depending on the layer, so only the mean of many is a prediction. A state's shares are as the DFT code divides it among the atoms, and another division would give other shares.", "zero_of_the_shifts": "The blank only adds HfO₂ to HfO₂, which should shift nothing, yet its vacuum step lies 0.26 ± 0.05 V from that of the stack with no layer, for an unknown cause. So the zero of these shifts is unsure by about that much, and those from the blank were mostly more negative than the measured ones.", "threshold_shift_of_all_cells_V": {"mean": -0.955, "standard_error": 0.077, "cells": 127, "mean_from_the_stack_with_no_layer": -0.691}, "r2SCAN": {"vacuum_step_hafnia_less_silica_eV": -0.643, "slab_gap_eV": 4.358, "highest_filled_state_shares": {"O": 0.94, "Si": 0.01, "Hf": 0.02, "Sr": 0.02, "Sc": 0.01}, "lowest_empty_state_shares": {"O": 0.55, "Si": 0.09, "Hf": 0.22, "Sr": 0.12, "Sc": 0.02}, "threshold_shift_V": -0.916, "largest_force_left_eV_per_angstrom": 0.37, "dopants": {"Sc": {"effective_coordination_number": 4.57, "oxygen_bond_angstrom": 2.022, "share_of_its_oxygens_on_Si": 0.44, "share_of_its_oxygens_on_Hf": 0.56}, "Sr": {"effective_coordination_number": 5.05, "oxygen_bond_angstrom": 2.527, "share_of_its_oxygens_on_Si": 0.33, "share_of_its_oxygens_on_Hf": 0.75}}, "Si_O_Si_bridges": 44, "oxygens_on_one_Si": 8, "O_O_bonds": 0}, "structure_from_the_learned_potentials": {"cell_angstrom": [10.5, 10.5, 29.0], "elements": "O O Si O O O O Si Si O O Si O O O Si O O Si Si Si O O Si O O O Si O O Si Si O O O O O Si Si O O O Si Si O O Si O O Si O O O O O O O O O Si O Si Si O O O O Si Si O O Si O Hf O Hf O Hf Hf O O Hf Hf O O O O Hf O O O O O O O Hf O Hf O Hf O Hf O O Hf O O Hf O O O Hf O Hf O O O O O Hf O O O Hf O O O O Hf Hf O Hf Hf Hf O O O Hf O O O O O Hf O Sr O Sr O O O O Sc Sr O Sr O O Sc Sr Sr", "tags": "01110100010100111001001000001100110001001010111011101010000110101111011111221112112122221122211211111212211122222222111112111212122112122221122211111111111111111", "positions_angstrom": [[2.293, 9.936, 7.16], [8.197, 0.088, 9.846], [6.711, 9.956, 9.71], [3.334, 4.786, 11.039], [10.026, 10.475, 7.366], [0.037, 6.012, 12.424], [7.614, 9.796, 6.057], [3.198, 8.731, 6.566], [0.568, 2.601, 8.634], [5.993, 4.717, 12.982], [9.346, 1.275, 5.269], [7.476, 1.05, 13.114], [1.461, 1.271, 8.641], [9.196, 4.045, 5.4], [4.531, 3.783, 14.901], [6.141, 6.807, 9.67], [8.347, 6.518, 13.994], [6.15, 9.936, 8.212], [1.002, 10.329, 8.06], [6.96, 4.522, 11.679], [3.392, 6.002, 7.442], [3.493, 7.612, 7.719], [8.471, 4.449, 12.276], [0.441, 7.893, 5.766], [5.853, 1.203, 6.251], [0.282, 7.858, 7.408], [1.754, 5.787, 7.509], [6.083, 5.442, 6.708], [6.696, 8.334, 10.044], [5.652, 0.466, 10.594], [0.398, 6.431, 8.218], [9.341, 2.633, 6.19], [6.908, 5.778, 10.663], [3.893, 2.531, 10.033], [2.081, 8.043, 5.494], [0.166, 2.857, 7.092], [4.703, 9.292, 6.084], [3.143, 3.932, 9.665], [6.062, 10.117, 6.596], [10.09, 9.16, 5.185], [6.222, 2.029, 13.677], [6.029, 2.026, 8.712], [3.624, 6.35, 11.356], [9.2, 10.286, 5.96], [0.958, 9.457, 9.442], [1.563, 3.705, 9.318], [1.0, 9.794, 11.051], [9.614, 5.577, 7.622], [10.411, 0.484, 11.349], [5.939, 3.614, 14.207], [9.743, 2.332, 9.599], [6.267, 6.156, 8.151], [3.292, 6.867, 15.925], [4.55, 5.86, 6.241], [2.376, 9.983, 11.778], [10.116, 6.56, 5.254], [7.469, 5.895, 5.935], [5.995, 3.833, 6.712], [8.076, 2.392, 7.169], [5.443, 2.076, 10.17], [6.953, 10.084, 12.802], [9.087, 5.544, 6.046], [9.152, 1.191, 10.619], [3.85, 4.76, 8.412], [0.103, 8.481, 11.669], [2.201, 7.082, 11.229], [4.597, 6.911, 10.176], [0.607, 6.982, 11.281], [6.465, 2.39, 7.194], [6.292, 3.21, 10.964], [0.186, 6.502, 9.792], [9.326, 5.38, 13.352], [2.725, 9.852, 15.667], [7.999, 0.278, 19.664], [4.658, 0.468, 21.806], [8.15, 1.73, 23.385], [8.306, 9.781, 17.993], [1.255, 6.14, 19.438], [2.698, 3.172, 18.524], [6.396, 2.881, 23.814], [2.802, 4.556, 20.156], [4.877, 6.694, 14.753], [9.896, 4.315, 22.282], [6.484, 1.996, 16.873], [4.658, 5.718, 21.8], [9.903, 0.439, 23.759], [1.147, 0.473, 21.801], [4.652, 6.977, 23.382], [1.139, 9.859, 17.924], [5.374, 8.511, 14.816], [9.906, 8.13, 23.812], [8.153, 8.446, 21.998], [4.655, 8.444, 21.993], [6.422, 9.539, 20.173], [9.84, 2.475, 16.652], [4.651, 1.73, 23.385], [2.454, 2.654, 16.642], [4.694, 5.696, 19.667], [6.276, 6.186, 16.035], [6.517, 3.095, 18.578], [4.393, 9.485, 17.896], [1.148, 1.73, 23.384], [4.208, 6.798, 12.779], [1.147, 3.197, 21.992], [1.149, 6.981, 23.378], [2.847, 9.614, 20.236], [3.185, 6.901, 19.12], [9.904, 3.332, 18.466], [6.407, 0.44, 23.756], [4.65, 3.192, 21.99], [2.9, 5.688, 23.744], [9.903, 9.567, 22.285], [8.146, 5.723, 21.801], [2.899, 4.311, 22.28], [8.148, 3.196, 21.994], [1.142, 5.721, 21.798], [4.642, 4.045, 18.354], [9.975, 8.967, 15.811], [6.517, 4.444, 20.174], [9.915, 8.477, 17.696], [1.124, 7.274, 17.637], [2.9, 8.128, 23.81], [8.426, 2.161, 19.15], [4.637, 10.452, 19.655], [9.806, 4.62, 20.08], [6.401, 5.688, 23.758], [9.931, 7.159, 19.608], [6.4, 8.13, 23.815], [2.752, 8.515, 17.072], [6.406, 9.563, 22.288], [8.158, 0.472, 21.803], [1.297, 0.306, 19.677], [8.222, 5.988, 19.47], [6.399, 4.315, 22.284], [7.327, 3.881, 15.042], [9.898, 2.882, 23.812], [2.9, 0.438, 23.752], [8.152, 6.978, 23.386], [2.899, 2.879, 23.81], [6.327, 6.788, 19.216], [9.928, 10.057, 20.123], [1.152, 8.447, 21.988], [9.897, 5.689, 23.754], [2.903, 9.563, 22.285], [8.109, 4.461, 17.926], [0.696, 0.601, 15.751], [0.882, 2.204, 19.217], [8.886, 8.831, 13.663], [3.276, 1.377, 19.123], [8.577, 0.934, 14.333], [8.554, 6.944, 17.466], [1.113, 4.615, 18.074], [8.113, 2.207, 15.801], [6.454, 8.322, 17.277], [8.238, 1.742, 11.838], [4.547, 9.412, 12.607], [6.056, 1.418, 19.506], [9.988, 4.738, 14.678], [8.116, 5.615, 15.933], [1.77, 4.834, 15.668], [4.313, 1.266, 15.993]]}, "structure_after_r2SCAN": {"cell_angstrom": [10.5, 10.5, 29.0], "elements": "O O Si O O O O Si Si O O Si O O O Si O O Si Si Si O O Si O O O Si O O Si Si O O O O O Si Si O O O Si Si O O Si O O Si O O O O O O O O O Si O Si Si O O O O Si Si O O Si O Hf O Hf O Hf Hf O O Hf Hf O O O O Hf O O O O O O O Hf O Hf O Hf O Hf O O Hf O O Hf O O O Hf O Hf O O O O O Hf O O O Hf O O O O Hf Hf O Hf Hf Hf O O O Hf O O O O O Hf O Sr O Sr O O O O Sc Sr O Sr O O Sc Sr Sr", "tags": "01110100010100111001001000001100110001001010111011101010000110101111011111221112112122221122211211111212211122222222111112111212122112122221122211111111111111111", "positions_angstrom": [[2.293, 9.936, 7.16], [8.182, 0.048, 9.767], [6.674, 9.95, 9.726], [3.238, 4.769, 11.02], [10.026, 10.475, 7.366], [0.323, 5.83, 12.33], [7.614, 9.796, 6.057], [3.198, 8.731, 6.566], [0.568, 2.601, 8.634], [6.303, 4.66, 12.95], [9.346, 1.275, 5.269], [7.332, 0.83, 12.907], [1.461, 1.271, 8.641], [9.196, 4.045, 5.4], [4.779, 3.901, 14.715], [6.194, 6.798, 9.665], [8.629, 6.144, 13.865], [6.15, 9.936, 8.212], [1.002, 10.329, 8.06], [7.141, 4.481, 11.552], [3.392, 6.002, 7.442], [3.493, 7.612, 7.719], [8.708, 4.305, 11.96], [0.441, 7.893, 5.766], [5.853, 1.203, 6.251], [0.282, 7.858, 7.408], [1.754, 5.787, 7.509], [6.083, 5.442, 6.708], [6.699, 8.325, 10.014], [5.611, 0.484, 10.544], [0.398, 6.431, 8.218], [9.341, 2.633, 6.19], [7.038, 5.807, 10.633], [3.878, 2.532, 10.017], [2.081, 8.043, 5.494], [0.166, 2.857, 7.092], [4.703, 9.292, 6.084], [3.124, 3.92, 9.643], [6.062, 10.117, 6.596], [10.09, 9.16, 5.185], [6.093, 1.838, 13.461], [6.029, 2.026, 8.712], [3.652, 6.3, 11.314], [9.2, 10.286, 5.96], [1.006, 9.473, 9.47], [1.55, 3.709, 9.295], [0.929, 9.761, 11.1], [9.614, 5.577, 7.622], [10.336, 0.451, 11.312], [6.132, 3.398, 14.059], [9.729, 2.314, 9.573], [6.267, 6.156, 8.151], [3.728, 6.426, 15.671], [4.55, 5.86, 6.241], [2.198, 9.99, 12.01], [10.116, 6.56, 5.254], [7.469, 5.895, 5.935], [5.995, 3.833, 6.712], [8.076, 2.392, 7.169], [5.431, 2.084, 10.155], [6.756, 9.9, 12.54], [9.087, 5.544, 6.046], [9.105, 1.155, 10.552], [3.85, 4.76, 8.412], [0.072, 8.393, 11.646], [2.305, 7.183, 11.189], [4.65, 6.818, 10.151], [0.712, 6.953, 11.261], [6.465, 2.39, 7.194], [6.284, 3.267, 10.877], [0.25, 6.476, 9.785], [9.604, 5.073, 13.139], [3.216, 9.259, 15.257], [8.416, -0.232, 19.309], [5.077, -0.086, 21.43], [8.569, 1.176, 23.009], [8.69, 9.28, 17.644], [1.671, 5.596, 19.092], [3.139, 2.669, 18.116], [6.815, 2.327, 23.438], [3.22, 4.035, 19.776], [5.322, 6.164, 14.537], [10.315, 3.762, 21.907], [6.887, 1.52, 16.552], [5.077, 5.164, 21.424], [10.322, -0.114, 23.383], [1.566, -0.08, 21.426], [5.071, 6.424, 23.006], [1.561, 9.382, 17.503], [6.032, 7.973, 14.579], [10.325, 7.577, 23.436], [8.573, 7.892, 21.623], [5.074, 7.891, 21.618], [6.832, 9.006, 19.786], [10.34, 1.865, 16.276], [5.07, 1.176, 23.009], [2.942, 2.166, 16.235], [5.123, 5.155, 19.302], [6.649, 5.692, 15.924], [6.971, 2.576, 18.262], [4.807, 8.996, 17.548], [1.567, 1.177, 23.008], [4.264, 6.595, 12.75], [1.566, 2.644, 21.616], [1.568, 6.427, 23.003], [3.256, 9.117, 19.853], [3.624, 6.387, 18.741], [10.375, 2.785, 18.06], [6.826, -0.114, 23.381], [5.069, 2.638, 21.614], [3.319, 5.134, 23.368], [10.322, 9.014, 21.91], [8.565, 5.17, 21.426], [3.318, 3.757, 21.904], [8.567, 2.643, 21.618], [1.561, 5.167, 21.423], [5.089, 3.51, 18.015], [10.266, 8.517, 15.469], [6.945, 3.9, 19.826], [10.316, 8.024, 17.334], [1.515, 6.786, 17.325], [3.319, 7.574, 23.434], [8.884, 1.625, 18.759], [5.059, 9.96, 19.324], [10.247, 4.051, 19.709], [6.82, 5.134, 23.382], [10.376, 6.606, 19.341], [6.819, 7.576, 23.44], [3.154, 7.985, 16.808], [6.825, 9.01, 21.912], [8.577, -0.081, 21.427], [1.703, -0.208, 19.287], [8.691, 5.45, 19.169], [6.818, 3.761, 21.908], [7.598, 3.444, 14.771], [10.317, 2.328, 23.436], [3.319, -0.115, 23.376], [8.571, 6.424, 23.01], [3.318, 2.326, 23.434], [6.777, 6.239, 18.965], [10.36, 9.512, 19.723], [1.572, 7.894, 21.612], [10.316, 5.136, 23.378], [3.322, 9.01, 21.909], [8.577, 3.902, 17.545], [1.136, 0.01, 15.17], [1.358, 1.702, 18.873], [8.486, 8.512, 13.68], [3.752, 0.848, 18.618], [8.465, 0.558, 14.063], [8.99, 6.45, 17.212], [1.542, 4.103, 17.675], [8.526, 1.845, 15.529], [6.856, 7.796, 17.101], [8.116, 1.663, 11.73], [4.34, 9.132, 12.885], [6.502, 0.906, 19.195], [10.245, 4.253, 14.375], [8.484, 5.144, 15.721], [2.227, 4.346, 15.252], [4.74, 0.586, 15.948]]}, "run_times": ["melt and quench of 2 cells with the learned potential PET-MAD, 64 runs (161 atoms): 1,983 to 5,101 s each on 4 vCPUs (AMD EPYC, Intel Xeon).", "r²SCAN relaxation, 127 runs (161 atoms): 94 to 748 s each on 16 vCPUs (AMD EPYC, Intel Xeon).", "HSE06 single point, 4 runs (161 atoms): 388 to 964 s each on 16 vCPUs (AMD EPYC, Intel Xeon)."]}